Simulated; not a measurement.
{"formula": "Y4IrIn", "space_group": "F-43m", "property": "vacancy", "of": {"defect": "In vacancy", "charge": 0}, "method": {"name": "r²SCAN supercell, relaxed in a fixed cell", "program": "dft", "known_error": "In 25 pure metals the vacancy's energy was 0.3 eV from the measured one on average and up to 1.1 eV off; no alloy or metallic compound was checked, and of magnetic compounds only two oxides, whose O vacancies were 0.3 and 0.9 eV too high."}, "notes": ["It is in a ferromagnetic supercell of 48 atoms that repeats every 9.7 Å.", "In the compound the chemical potential of In is at most its element's, and wherever it is lower, the vacancy costs less by as much.", "The values leave out spin–orbit coupling."], "caution": "Some of these results are doubtful; see the notes after them.", "values": {"formation_energy_with_its_atom_put_in_its_element_eV": 2.62, "the_same_with_no_atom_moved_eV": 2.7, "element_as": "tetragonal In (space group I4/mmm)", "change_of_net_moment_muB": null}, "structure": {"cell": {"a": 13.688}, "sites": [["Y", "16e", 0.0987, 0.0987, 0.0987], ["Y", "24f", 0.3093, 0, 0], ["Y", "24g", 0.5581, 0.25, 0.25], ["Ir", "16e", 0.8907, 0.8907, 0.8907], ["In", "16e", 0.333, 0.333, 0.333]], "relaxed_in": "r²SCAN", "starting_structure": "a calculated one from the Materials Project"}, "ground_state": {"method": "r²SCAN", "program": "dft", "energy_above_hull_meV_per_atom": 7, "magnetic_order": "ferromagnetic", "kind_of_order_is_decided_in_this_method": false}, "notes_on_the_results": {"notes": ["Relaxing moves the nearest atoms: 3 In by 0.01 Å inwards on average; 9 Y by 0.03 Å outwards on average.", "It changes the crystal's net moment by −1.22 μB. The supercell loses most of its net moment, so a lone defect's effect on the moment may be very different.", "A learned potential (PET-OMat) gave DFT its first guess, and found no other low minimum by pushing the atoms around this vacancy.", "The remaining notes are on the crystal's structure and ground state.", "DFT often gives a metal weak moments that the real one lacks, so this one's may not be real.", "The moments vanish in a run with spin–orbit coupling, so the magnetic order that is given may exist only without it."]}, "run_times": {"this_property": ["The learned potential PET-OMat, relaxations of a supercell with a vacancy (47 atoms, 1 defect position): 27 s on 16 vCPUs (AMD EPYC).", "r²SCAN relaxation in a fixed cell, 2 runs (16 k-points, spin-polarised): 2.1 min (48 atoms, 4 steps) and 4.6 min (47 atoms, 5 steps) on 16 vCPUs (AMD EPYC).", "r²SCAN single point, 3 runs (spin-polarised): from 54 s (24 atoms, 6×6×6 k-mesh) to 13 min (47 atoms, 108 k-points) on 16 vCPUs (AMD EPYC), summing to 17 min.", "r²SCAN single point (24 atoms, 32 k-points, spin-polarised): 79 s on 4 vCPUs (AMD EPYC).", "Together these used 6.5 vCPU-hours.", "Its runs, timed or not, include those on the perfect crystal, but not any shared ones behind its element's energy."]}}